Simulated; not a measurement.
{"formula": "LaV3O9", "space_group": "P2_1/m", "property": "Seebeck coefficient against doping and temperature", "of": {"carriers": "holes"}, "method": {"name": "Boltzmann equation at a constant relaxation time, on r²SCAN's bands with spin–orbit coupling", "program": "The DFT code and BoltzTraP2 26.3.1", "known_error": "In our only tests with gaps over 1 eV in r²SCAN, on three oxides and TiCoSb, whose gaps reach 2.2 eV, it fell short of all 14 measured coefficients, typically by a third. Our checks add no k-points between the lines that a note describes, so a value can occasionally be off by several times what they show, above all where many bands cross near an edge, as in a supercell."}, "notes": ["Each mass is that of one parabolic band with as many holes and the same conductivity or Seebeck coefficient.", "The values without an axis are for grains of all orientations side by side. In so low a symmetry the axes are the conductivity's principal ones, which are found anew at each doping and temperature.", "While one sign of carrier conducts, the coefficient depends on how the relaxation time changes with energy, and not on its length. The second set of values has scattering in proportion to the density of states, which in doped crystals missed measurements by more, nearly always falling short, and sometimes had the wrong sign.", "Doping only moves the Fermi level in the static crystal's bands, which is crude at 10²¹ per cm³. Phonon drag and polarons are left out, and whether the crystal can be so doped or so heated isn't calculated.", "The remaining notes are on the crystal's structure and ground state.", "In our tests on thirteen oxides of pentavalent V, the gap in r²SCAN was from 13% narrower than the measured one to 30% wider, and more often wider."], "caution": "Some of these results are doubtful; see the notes after them.", "values": {"net_doping_per_cm3": [1e+18, 1e+19, 1e+20, 1e+21], "seebeck_coefficient_microvolt_per_K": {"300 K": [761, 563, 365, 169], "600 K": [803, 604, 406, 204], "900 K": [824, 625, 427, 226]}, "seebeck_coefficient_with_scattering_by_density_of_states_microvolt_per_K": {"300 K": [745, 546, 349, 163], "600 K": [810, 611, 413, 215], "900 K": [835, 637, 438, 239]}, "seebeck_coefficient_by_axis_microvolt_per_K": {"best conducting": {"300 K": [766, 567, 369, 172], "600 K": [805, 607, 408, null], "900 K": [null, null, null, null]}, "second": {"300 K": [744, 545, 347, 152], "600 K": [789, 590, 392, 192], "900 K": [816, 617, 418, 219]}, "third": {"300 K": [832, 634, 435, 230], "600 K": [837, 638, 439, 231], "900 K": [835, 637, 438, 232]}}, "conductivity_over_relaxation_time_1e18_per_ohm_m_s": {"300 K": [0.0041, 0.041, 0.4, 3.7], "600 K": [0.0031, 0.031, 0.3, 2.9], "900 K": [0.0025, 0.025, 0.24, 2.3]}, "conductivity_over_relaxation_time_by_axis_1e18_per_ohm_m_s": {"best conducting": {"300 K": [0.0058, 0.058, 0.57, 5.4], "600 K": [0.0044, 0.044, 0.44, null], "900 K": [null, null, null, null]}, "second": {"300 K": [0.0054, 0.054, 0.53, 4.7], "600 K": [0.0036, 0.036, 0.35, 3.3], "900 K": [0.0027, 0.027, 0.27, 2.5]}, "third": {"300 K": [0.00099, 0.0099, 0.1, 1.1], "600 K": [0.0011, 0.011, 0.11, 1.2], "900 K": [0.001, 0.01, 0.1, 0.99]}}, "fermi_level_below_the_valence_band_top_eV": {"300 K": [-0.18, -0.12, -0.06, 0.01], "600 K": [-0.4, -0.28, -0.16, -0.03], "900 K": [-0.63, -0.45, -0.27, -0.08]}, "conductivity_mass_in_electron_masses": {"300 K": [6.9, 6.9, 7.0, 7.6], "600 K": [9.2, 9.2, 9.3, 9.8], "900 K": [11, 11, 12, 12]}, "seebeck_mass_in_electron_masses": {"300 K": [8.0, 8.0, 7.9, 7.3], "600 K": [5.5, 5.5, 5.4, 5.0], "900 K": [4.3, 4.3, 4.3, 4.0]}, "highest_power_factor_over_relaxation_time_1e10_W_per_m_K2_s": {"300 K": 11, "600 K": 12, "900 K": 12}, "doping_at_that_power_factor_per_cm3": {"300 K": 9e+20, "600 K": 1e+21, "900 K": 1e+21}, "seebeck_coefficient_at_that_power_factor_microvolt_per_K": {"300 K": 179, "600 K": 204, "900 K": 226}, "gap_of_these_bands_eV": 2.93}, "structure": {"cell": {"a": 4.974, "b": 9.489, "c": 7.44, "beta": 100.25}, "sites": [["La", "2e", 0.0784, 0.25, 0.0009], ["V", "2e", 0.7358, 0.25, 0.3487], ["V", "4f", 0.4441, 0.5725, 0.3011], ["O", "2e", 0.0654, 0.25, 0.3532], ["O", "2e", 0.6141, 0.25, 0.125], ["O", "2e", 0.7165, 0.25, 0.723], ["O", "4f", 0.2227, 0.0089, 0.1442], ["O", "4f", 0.2817, 0.1096, 0.7815], ["O", "4f", 0.3883, 0.5926, 0.5598]], "relaxed_in": "r²SCAN", "starting_structure": "a calculated one from the Materials Project"}, "ground_state": {"method": "r²SCAN", "program": "dft", "energy_above_hull_meV_per_atom": 14, "magnetic_order": "none"}, "notes_on_the_results": {"notes": ["The holes are so heavy that they may hop rather than move in bands, which the calculation assumes.", "The bands have a gap of 2.93 eV, against a gap of 2.93 eV without spin–orbit coupling. r²SCAN puts empty f bands too low and filled ones too high, so these results would be unreliable if the narrow f bands of La lay near a band edge, which this calculation doesn't tell.", "Within 0.3 eV of their top, the valence bands have maxima at the zone-boundary point k = (0, 0, 0.5) (one valley), at the zone-boundary point k = (0.5, 0, 0) (one valley, 0.05 eV lower), at the zone-boundary point k = (0.5, 0, −0.5) (one valley, 0.28 eV lower) and at the zone-boundary point k = (0, 0, 0.5) (one valley, 0.29 eV lower). Here k is in the reciprocal axes of the conventional cell. Valleys with a barrier of under 15 meV between them count as one. Where two bands cross, the interpolation can make the crossing look like a valley.", "The sums count the calculated bands' states within 1.2 eV of the band edges, with BoltzTraP2's limit on the Fermi function's argument (fd._FD_XMAX) set to 60. For the second set, our script finds the mean squared velocity at each energy in bins of 0.005 meV, on up to eight randomly shifted k-meshes.", "BoltzTraP2 interpolated the bands from 574 k-points that symmetry leaves distinct, and misses further points near the edges by about 1 meV. The crystal's lattice planes lie up to 9.5 Å apart, so each k-point near a band edge was put on a line of 12 across the zone, at right angles to those planes. As a check, the sums were repeated with lines of half as many, and with a Fourier series that is smoother from one line to the next, each time with other random shifts. That changes the given tables of Seebeck coefficients and conductivities by 5% or less, with a coefficient's size taken as at least 86 μV/K and at most 500. Any that it changes by over 5%, or doesn't give, is null, as is an axis's coefficient wherever its conductivity is. So is any mass or power factor that rests on one, or itself changes by over 10%, or whose best doping isn't settled.", "The highest power factor is sought among the dopings of 10¹⁷ to 10²¹ per cm³ that give the coefficient the carriers' own sign, and leave the Fermi level within 0.5 eV of the gap. At 600 and 900 K it is still rising at one of those limits."]}, "run_times": {"this_property": ["r²SCAN+SOC single point with band energies, 6 runs (26 atoms, 24 k-points): from 65 s (bands at 42 k-points) to 3.5 min (bands at 123 k-points) on 16 vCPUs, summing to 11 min.", "BoltzTraP2, band interpolation and Boltzmann transport, 3 runs (26 atoms, 26 bands): from 21 s (288 irreducible k-points) to 30 s (574 irreducible k-points) on 4 vCPUs (AMD EPYC), summing to 79 s.", "BoltzTraP2, band interpolation and search for valleys (26 atoms, 26 bands, 212 irreducible k-points): 2 s on 4 vCPUs (AMD EPYC).", "Together these used 3.0 vCPU-hours."]}}